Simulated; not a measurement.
{"formula": "Zr11VO24", "space_group": "Pmm2", "property": "orbital make-up of the electronic states", "method": {"name": "r²SCAN+U (U = 1 eV on V), with Löwdin's projections of the states", "program": "our DFT code", "known_error": "In our tests on eleven compounds of Cr to Ni, VASP's U, which acts on other orbitals than our DFT code's, gave the d states 1 to 9 points more of the valence edge, in one made the lowest empty state another band's, and moved the d states' centre up by up to 0.4 eV and the anion's p down by up to 0.6 in the five where those were compared, while another choice of orbitals often changes a share by 10 to 60% of itself."}, "notes": ["Our DFT code projects the states on free atoms' orbitals, made orthogonal by Löwdin's method, and our own script averages over energy, so counts and shares are approximate.", "A shell's centre is the mean energy of the middle 80% of its filled states, over all its element's atoms, and its marks are the means around their 10% and 90% points. Its count includes its share of the bonds, so a formally empty shell has one too.", "What a shell has below the lowest energy that is counted, as in the 2s bands of N, O and F, is left out, so its count can be short.", "Energies are from the valence-band top, and states are counted down to −12 eV. A shell may have gaps between its marks, so its centre is a mean and needn't be a level. Weight in a distant band can pull a mark far out, and the centre too.", "The U lowers the filled states of the shell that it acts on and raises the empty ones, so these figures depend on its size.", "The shares of the highest filled and the lowest empty state are means over any states that are degenerate with them. Those within 0.3 eV can differ, since a flatter band nearby can outweigh that state.", "The rest of the states lies in shells that aren't named, such as most elements' outer s, or in no orbital, as between the atoms. Most metals' empty p shells aren't projected on, so their neighbours' counts and shares take in part of that weight.", "The remaining notes are on the crystal's structure and ground state.", "r²SCAN+U can choose the wrong magnetic order, or give one to a crystal that really has none.", "A U can give moments to a compound with one d electron that really has none, as it does the metal SrVO₃, and VO₂, whose ions really pair."], "caution": "The crystal's structure or ground state is in some doubt; see the notes after the results.", "values": {"filled_shells": {"Zr 4d": {"electrons_per_atom": 1.7, "centre_eV": -4.54, "lower_mark_eV": -5.8, "upper_mark_eV": -2.4}, "V 3d": {"electrons_per_atom": 2.9, "centre_eV": -3.38, "lower_mark_eV": -5.6, "upper_mark_eV": 0.0}, "O 2p": {"electrons_per_atom": 4.9, "centre_eV": -3.56, "lower_mark_eV": -5.6, "upper_mark_eV": -1.8}}, "shares_within_0.3_eV_of_the_valence_band_top_percent": {"V 3d": 66, "O 2p": 27, "Zr 4d": 5, "the rest": 2}, "shares_within_0.3_eV_of_the_conduction_band_bottom_percent": {"V 3d": 74, "O 2p": 17, "Zr 4d": 7, "the rest": 2}, "shares_of_the_highest_filled_state_percent": {"V 3d": 66, "O 2p": 28, "Zr 4d": 3, "the rest": 2}, "shares_of_the_lowest_empty_state_percent": {"V 3d": 74, "O 2p": 13, "Zr 4d": 12, "the rest": 1}, "other_spins_edge_below_the_valence_band_top_eV": 1.25, "other_spins_edge_above_the_conduction_band_bottom_eV": 0.83, "top_and_bottom_have_opposite_spins": false}, "structure": {"cell": {"a": 7.225, "b": 10.686, "c": 5.226}, "sites": [["Zr", "1a", 0, 0, 0], ["Zr", "2f", 0.2555, 0.5, 0.4642], ["Zr", "2g", 0, 0.3344, 0.9618], ["Zr", "2h", 0.5, 0.3257, 0.9707], ["Zr", "4i", 0.2472, 0.1671, 0.4772], ["V", "1c", 0.5, 0, 0.9427], ["O", "1b", 0, 0.5, 0.1656], ["O", "1b", 0, 0.5, 0.6552], ["O", "1d", 0.5, 0.5, 0.1536], ["O", "1d", 0.5, 0.5, 0.6616], ["O", "2e", 0.2094, 0, 0.3048], ["O", "2e", 0.2686, 0, 0.8044], ["O", "2g", 0, 0.1573, 0.6864], ["O", "2g", 0, 0.1771, 0.1804], ["O", "2h", 0.5, 0.1447, 0.1534], ["O", "2h", 0.5, 0.1729, 0.6595], ["O", "4i", 0.2469, 0.333, 0.7689], ["O", "4i", 0.267, 0.3306, 0.2686]], "relaxed_in": "r²SCAN+U (U = 1 eV on V)", "starting_structure": "a calculated one from the Alexandria database"}, "ground_state": {"method": "r²SCAN+U", "program": "our DFT code", "energy_above_hull_meV_per_atom": 40, "magnetic_order": "ferromagnetic", "kind_of_order_is_decided_in_this_method": false}, "notes_on_the_results": {"notes": ["The remaining notes are on the crystal's structure and ground state.", "Another structure of this formula, one from the Materials Project in space group P1, lies 20 meV per atom below the crystal.", "The magnetic order is undecided, since the lowest states are too close to rank with confidence.", "The gap depends on the order: in r²SCAN+U and on the same k-points, another state, with opposed spins and no net moment, has a gap that is 0.10 eV wider.", "The electrons with a U may settle in several states, and this is the lowest that a search found in this cell."]}, "run_times": {"this_property": ["Our DFT code, r²SCAN+U single point with density of states (36 atoms, 60 k-points, 528-point k-mesh for the density of states, spin-polarised): 7.6 min on 16 vCPUs (AMD EPYC)."]}}